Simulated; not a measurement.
{"material": "Ru(0001) on ZrO₂(−111) (baddeleyite structure)", "family": "metal films on oxides and halides", "design": {"metal": "Ru(0001)", "substrate": "ZrO2(-111)"}, "interface": "Ru(0001) on ZrO₂(−111) (baddeleyite structure)", "metal_structure": "hcp", "model": "A clean film on a clean face, at 0 K. It is strained to a common cell with at least six of its atoms to a layer, and never to a smaller one or a multiple of that, even where the two lattices match, so it usually meets the face at many different sites. The work of adhesion is the work to part them, or twice the metal's surface energy if that is less. The contact angle follows from it by the Young–Dupré equation.", "method": "r²SCAN+rVV10 with PAW at 450 eV, in the DFT code. The learned potential PET-MAD searched for the face's reconstruction and the film's placing, and DFT relaxed the lowest that it found, with the ceramic's lower half held and the film's outer layers rigid. There is no dipole correction. Each material's crystal and surface energy, and an insulator's band edges, were calculated once beforehand, and aren't among this design's timed runs.", "check_against_measurements": {"summary": "The work of adhesion was compared with published wetting, mostly read at second hand (Harding 1970, Ogino 1973, Li 1992, Gladkikh 2015, and others). Nearly all is of liquid drops, whose works were divided by 0.78, the median ratio of the liquids' measured tensions to the calculated surface energies. On 46 pairs, changes were 0.73 J/m² off, against 0.84 for predicting none, but changes of substrate alone were no better than predicting none, and Fe, Co and Ni on silica came out about 1 J/m² too low. So the least change is supported only for a change of metal. A single contact angle, fitted to all pairs, does better, at 0.60. Pairs that reacted in the laboratory were left out, though some are allowed here, such as Ti on MgO. The angle was not scored, and the height and the barrier are unchecked. Three pairs that were found later, on Y₂O₃ and BaTiO₃, were missed by 0.4 to 0.6 J/m², and leave those figures nearly as they are. Only 16 of the listed crystals were compared, so the rest are unchecked, as are films of Sb, Bi and compounds.", "properties": {"work of adhesion": {"bar": "missed, with an error in a change of 0.73 J/m² where at most 0.45 was allowed, and 73% of signs right where 80% were needed", "least_change_taken_as_resolved": "0.8 J/m²"}}, "failed": {"a work of adhesion's change between two substrates": "an error in a change of 0.68 J/m², against a bar of 0.45 and 0.60 for predicting no change"}}, "work_of_adhesion_J_per_m2": 1.57, "work_to_part_J_per_m2": 1.57, "work_to_part_before_sides_relax_J_per_m2": 1.97, "work_to_part_by_PET_MAD_J_per_m2": 1.07, "given_back_as_sides_relax_J_per_m2": {"film": 0.12, "ceramic": 0.28}, "contact_angle_degrees": 121, "metal_surface_energy_J_per_m2": 3.24, "ceramic_surface_energy_mean_of_both_faces_J_per_m2": 1.38, "first_layer_above_highest_ceramic_atom_angstrom": 1.85, "first_layer_to_nearest_ceramic_atom": {"Ru–O": {"least_angstrom": 1.98, "mean_angstrom": 2.55, "film_atoms": 7, "film_atoms_near_the_least": 3, "near_means_within_angstrom": 0.35}, "Ru–Zr": {"least_angstrom": 2.76, "mean_angstrom": 3.24, "film_atoms": 7, "film_atoms_near_the_least": 1, "near_means_within_angstrom": 0.35}}, "in_the_top_angstrom_of_a_cell_of_the_bare_face": "4 O and 1 Zr", "area_angstrom2": 44.3, "film_principal_strains": [0.0639, -0.0537], "angle_as_laid_between_film_shortest_in_plane_bond_and_face_shortest_repeat_degrees": 21.4, "k_mesh": [4, 4, 1], "electron_barrier_with_HSE06_edges_eV": 1.75, "ceramic_HSE06_gap_on_its_mesh_eV": 5.23, "barrier_range_over_the_middle_atoms_eV": 0.74, "barrier_definition": "The bulk's HSE06 conduction edge, lined up on the electrostatic potential at the slab's middle atoms, less the slab's r²SCAN+rVV10 Fermi level. The range is the span of those atoms' line-ups. That span is between single sites of a thin, relaxed slab, and isn't the mean's error. In 173 test designs the innermost atoms alone moved the mean by at most about 0.25 eV.", "bulk_HSE06_and_r2SCAN_edges_seconds_on_16_CPUs": 103, "crystals": ["ZrO₂ is indexed in P21/c, with a = 5.131 Å, b = 5.232 Å, c = 5.290 Å, β = 99.2°, as DFT relaxed it."], "structure_relaxed_by_PET_MAD": {"cell_angstrom": [[6.755, 0.0, 0.0], [3.255, 6.566, 0.0], [0.0, 0.0, 27.871]], "elements": ["O", "O", "O", "Zr", "O", "Zr", "Zr", "O", "Zr", "O", "O", "O", "O", "O", "O", "Zr", "O", "Zr", "Zr", "O", "Zr", "O", "O", "O", "O", "O", "O", "Zr", "O", "Zr", "Zr", "O", "Zr", "O", "O", "O", "Ru", "Ru", "Ru", "Ru", "Ru", "Ru", "Ru", "Ru", "Ru", "Ru", "Ru", "Ru", "Ru", "Ru", "Ru", "Ru", "Ru", "Ru", "Ru", "Ru", "Ru", "Ru", "Ru", "Ru", "Ru", "Ru", "Ru", "Ru"], "positions_angstrom": [[1.728, 1.572, 5.5], [4.702, 2.448, 5.938], [3.224, 5.801, 6.017], [6.711, 1.498, 6.373], [6.868, 3.634, 6.358], [4.855, 4.407, 6.643], [8.19, 5.115, 6.913], [6.225, 6.0, 6.698], [3.099, 1.501, 6.938], [2.896, 3.671, 7.44], [5.1, 0.525, 7.634], [1.13, 1.45, 7.989], [5.102, 4.09, 8.623], [7.905, 4.805, 9.0], [3.37, 1.708, 9.226], [3.125, 3.917, 9.546], [3.343, 5.962, 9.634], [4.875, 0.29, 9.808], [1.389, 0.954, 9.969], [6.176, 1.856, 10.167], [6.379, 3.88, 10.235], [6.162, 6.096, 10.542], [1.622, 2.993, 10.81], [4.418, 3.807, 11.19], [8.394, 6.343, 11.811], [1.132, 0.673, 12.182], [6.64, 4.101, 12.366], [6.356, 6.316, 12.657], [3.323, 1.807, 12.818], [8.105, 2.681, 12.958], [4.702, 3.322, 13.197], [2.646, 4.148, 13.632], [9.649, 6.273, 13.454], [6.246, 1.976, 13.758], [4.847, 5.329, 13.816], [7.663, 6.169, 14.157], [7.27, 5.905, 16.066], [9.671, 6.776, 16.178], [10.028, 9.434, 15.904], [12.021, 7.725, 16.043], [12.466, 10.453, 15.864], [14.413, 8.599, 16.078], [11.605, 4.969, 15.928], [10.958, 10.812, 17.991], [10.09, 5.14, 18.058], [10.534, 8.134, 18.133], [12.462, 6.133, 18.096], [12.925, 9.047, 18.076], [8.11, 7.11, 18.164], [15.328, 9.978, 18.048], [7.226, 5.846, 20.243], [9.62, 6.784, 20.243], [10.05, 9.598, 20.243], [12.015, 7.722, 20.243], [12.445, 10.536, 20.243], [14.41, 8.66, 20.243], [11.585, 4.908, 20.243], [10.992, 10.848, 22.371], [10.132, 5.221, 22.371], [10.562, 8.034, 22.371], [12.527, 6.158, 22.371], [12.957, 8.972, 22.371], [8.167, 7.096, 22.371], [15.352, 9.91, 22.371]]}, "structure_relaxed_by_DFT": {"cell_angstrom": [[6.755, 0.0, 0.0], [3.255, 6.566, 0.0], [0.0, 0.0, 27.871]], "elements": ["O", "O", "O", "Zr", "O", "Zr", "Zr", "O", "Zr", "O", "O", "O", "O", "O", "O", "Zr", "O", "Zr", "Zr", "O", "Zr", "O", "O", "O", "O", "O", "O", "Zr", "O", "Zr", "Zr", "O", "Zr", "O", "O", "O", "Ru", "Ru", "Ru", "Ru", "Ru", "Ru", "Ru", "Ru", "Ru", "Ru", "Ru", "Ru", "Ru", "Ru", "Ru", "Ru", "Ru", "Ru", "Ru", "Ru", "Ru", "Ru", "Ru", "Ru", "Ru", "Ru", "Ru", "Ru"], "positions_angstrom": [[1.728, 1.572, 5.5], [4.702, 2.448, 5.938], [3.224, 5.801, 6.017], [6.711, 1.498, 6.373], [6.868, 3.634, 6.358], [4.855, 4.407, 6.643], [8.19, 5.115, 6.913], [6.225, 6.0, 6.698], [3.099, 1.501, 6.938], [2.896, 3.671, 7.44], [5.1, 0.525, 7.634], [1.13, 1.45, 7.989], [5.102, 4.09, 8.623], [7.905, 4.805, 9.0], [3.37, 1.708, 9.226], [3.125, 3.917, 9.546], [3.343, 5.962, 9.634], [4.875, 0.29, 9.808], [1.389, 0.954, 9.969], [6.169, 1.859, 10.15], [6.39, 3.881, 10.238], [6.147, 6.088, 10.529], [1.623, 2.988, 10.794], [4.418, 3.818, 11.163], [8.375, 6.34, 11.78], [1.122, 0.675, 12.178], [6.644, 4.073, 12.358], [6.365, 6.307, 12.663], [3.328, 1.795, 12.779], [8.097, 2.656, 12.981], [4.695, 3.306, 13.144], [2.651, 4.123, 13.601], [9.661, 6.237, 13.419], [6.2, 1.976, 13.782], [4.85, 5.293, 13.787], [7.688, 6.138, 14.136], [7.295, 5.889, 16.06], [9.697, 6.793, 16.118], [10.058, 9.432, 15.902], [12.038, 7.732, 15.998], [12.483, 10.47, 15.873], [14.42, 8.582, 16.014], [11.618, 4.966, 15.921], [10.978, 10.816, 17.976], [10.111, 5.202, 18.022], [10.566, 8.098, 18.086], [12.496, 6.182, 18.054], [12.955, 9.02, 18.016], [8.146, 7.14, 18.111], [15.344, 9.946, 18.01], [7.246, 5.845, 20.164], [9.641, 6.783, 20.164], [10.071, 9.597, 20.164], [12.036, 7.721, 20.164], [12.466, 10.535, 20.164], [14.431, 8.659, 20.164], [11.606, 4.907, 20.164], [11.013, 10.848, 22.292], [10.153, 5.22, 22.292], [10.583, 8.034, 22.292], [12.548, 6.158, 22.292], [12.978, 8.972, 22.292], [8.188, 7.096, 22.292], [15.372, 9.91, 22.292]]}, "run_times": ["search of a film's placings with PET-MAD (64 atoms): 42 s on 16 vCPUs (Intel Xeon).", "r²SCAN+rVV10 relaxation of a slab, 5 runs (28 to 64 atoms): 36 to 129 s each on 16 vCPUs (AMD EPYC, Intel Xeon).", "r²SCAN+rVV10 levels of a slab (64 atoms): 39 s on 16 vCPUs (AMD EPYC)."]}